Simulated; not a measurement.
{"material": "amorphous B₀.₆Si₀.₄O₁.₀₃N₀.₄₄ on 4H-SiC", "family": "amorphous insulators on GaN and silicon carbide", "design": {"channel": "4H-SiC", "host": "B", "guest": "Si", "share": 0.4, "nitrogen": 0.3}, "what": "band alignment of amorphous B₀.₆Si₀.₄O₁.₀₃N₀.₄₄ on 4H-SiC(0001)", "method": "The line-up is the mean of 10 stacks in r²SCAN, and the insulator's edges are the median of 6 vibrating cells in dielectric-dependent PBE0. All were quenched with the learned potential PET-MAD. The channel's edges are HSE06's, with spin–orbit coupling. The code is our DFT code, but for the channel's lattice and spin–orbit shift and the permittivity, which are VASP's. The interfaces are abrupt, with no interlayer. A stack has a gap if r²SCAN gives it over 0.3 eV at its one k-point. The others are averaged in, and the barriers are unsound if they are the majority. The optical permittivity is from r²SCAN in VASP.", "check_against_measurements": {"summary": "Barriers for holes were compared with 18 photoemission values from three groups, mostly of simple oxides on GaN. A change of insulator within one group's values was 0.63 eV off, against 1.03 eV for predicting no change, but among the metal oxides alone it was hardly better than predicting no change. Barriers for electrons failed the same check (1.6 eV off, no better than no change), and oxynitrides, the interface's own dipole and the other properties are unchecked.", "properties": {"barrier for holes": {"bar": "missed, with an error in a change of 0.63 eV, where 0.5 was allowed and predicting no change gives 1.03", "least_change_taken_as_resolved": "0.65 eV"}}, "failed": {"barrier for electrons": "an error in a change of 1.63 eV, against a bar of 0.50 and 1.60 for predicting no change"}}, "known_limit": "Against 12 measured cases on GaN and SiC, ten of this method's conduction edges were within about 0.8 eV, as often high as low. MgO's was about 3 eV too low, and that of an oxide of Al and Ti 1.5 eV too high. So a change in the barrier for electrons between insulators was no better than predicting none.", "caveats": ["By our own rule, a cell is partly crystallised if its cations' strongest Bragg peak is over half a perfect crystal's. Glassy ones have 0.15 to 0.4 of it, and some lie between.", "The hybrid's gaps of these glasses can miss those of real films by about 2 eV either way. Silica's is 9.9 eV against a measured 8.9 (Afanas'ev and Stesmans, 2000), and MgO's barriers on GaN are 2.3 eV for holes and 0.1 for electrons, against a measured 1.2 and 2.8 (Supardan and colleagues, 2019)."], "percent_of_stacks_with_a_gap": 50.0, "channel_gap_ev": 3.137, "values": {"electron_barrier_ev": 3.712, "hole_barrier_ev": 1.017, "insulator_gap_ev": 7.866, "density_g_cm3": 1.95, "optical_permittivity": 2.348}, "standard_errors_of_sampling": {"electron_barrier_ev": 0.205, "hole_barrier_ev": 0.238, "insulator_gap_ev": 0.22, "density_g_cm3": 0.057, "optical_permittivity": 0.045}, "partly_crystallised_but_counted_with_the_rest": {"stacks": "0 of 10", "cells_of_the_glass": "0 of 6"}, "definitions": "The barrier for holes is the channel's valence edge less the insulator's, and that for electrons is the insulator's conduction edge less the channel's. By our own rule, the glass's valence edge passes over one filled level for every 20 anions, which in oxides usually puts it 0.2 to 0.7 eV under the highest, and with nitrogen can put it further. Its conduction edge passes over up to as many empty levels that are spread over fewer than ten atoms.", "run_times": ["r²SCAN and HSE06 on the channel's crystal in our DFT code (8 atoms): 8 s on 16 vCPUs (Intel Xeon).", "melt, quench and vibrations of the glass with PET-MAD, 6 runs (129 atoms): 2,618 to 5,615 s each on 4 vCPUs (AMD EPYC).", "r²SCAN relaxation of the glass in our DFT code, 6 runs (129 atoms): 189 to 441 s each on 16 vCPUs (AMD EPYC, Intel Xeon).", "levels of the glass in our DFT code, once with HSE06 and twice with dielectric-dependent PBE0, 6 runs (129 atoms): 208 to 407 s each on 16 vCPUs (AMD EPYC).", "melt and quench of the insulator on the channel with PET-MAD, 10 runs (302 atoms): 709 to 1,896 s each on 16 vCPUs (AMD EPYC, Intel Xeon).", "r²SCAN relaxation of the stack in our DFT code, 10 runs (398 atoms): 198 to 577 s each on 16 vCPUs (AMD EPYC, Intel Xeon)."]}